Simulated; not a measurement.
{"formula": "ZnAlAsSe", "space_group": "R3m", "property": "point defect", "of": {"defect": "C on As's site"}, "method": {"name": "HSE06 supercell at one k-point, with the atoms held where r²SCAN left them after a search in PBEsol, and corrected for its size", "program": "VASP 6.6.1, with our DFT code for the band gap and the permittivities, and pydefect 0.10.1 for the correction", "known_error": "Only two deep acceptors' levels were checked, which were 0.06 and 0.13 eV deeper than measured."}, "notes": ["Charges from +1 to −1 were calculated, in a supercell of 48 atoms whose images lie 10.6 Å apart. There, at one mean-value k-point, away from Γ, VASP relaxed six defect structures with PBEsol, and then, with r²SCAN, the best at each charge that the defect held. A relaxation stops, often at its first step in the second functional, once it is predicted to gain under 4 meV more in the first or 8 meV in the second, and that gain is counted. One that runs out of steps may have up to 50 meV left. The size correction (after Kumagai and Oba) uses a static permittivity of 10.0.", "Only the nearest neighbours are listed, so longer bonds may be left out.", "The remaining notes are on the crystal's structure and ground state.", "The gap in r²SCAN is typically 20 to 30% too narrow, by our tests."], "caution": "Some of these results are doubtful; see the notes after them.", "structure": {"cell": {"a": 4.011, "c": 19.629}, "sites": [["Zn", "3a", 0, 0, 0], ["Al", "3a", 0, 0, 0.496], ["As", "3a", 0, 0, 0.1234], ["Se", "3a", 0, 0, 0.6205]], "relaxed_in": "r²SCAN", "starting_structure": "a calculated one, made by putting other elements into a structure from the Materials Project or the Crystallography Open Database and relaxing it with the learned potential PET-OMat"}, "values": {"host_band_gap_eV": 2.42, "stable_charges": [0, -1], "transition_levels": [{"charges": "0/-1", "above_valence_band_eV": 0.08, "below_conduction_band_eV": 2.34, "kind": "shallow acceptor"}]}, "ground_state": {"method": "r²SCAN", "program": "our DFT code", "energy_above_hull_meV_per_atom": 1, "magnetic_order": "none"}, "notes_on_the_results": {"notes": ["VASP then ran HSE06 on two of the defect's structures and on the perfect cell, with the atoms held. Those are the states that were stable in r²SCAN or might become so, and the hybrid hasn't tested any other charge. The valence-band top is the perfect cell's highest level, moved by r²SCAN's step from its k-point to the true top, and the gap of 2.4 eV is HSE06's by our DFT code.", "As the Fermi level rises through the gap, the defect's charge goes from 0 to −1. (0/−1) is shallow: no deeper state of its hole was found, and a hydrogen-like model with a calculated band mass of 0.58 free-electron masses binds it by roughly 0.079 eV. No positive state was found to be stable in the gap.", "Counting from the valence-band top, the study from r²SCAN's energies, in the same gap, has (0/−1) shallow, about 0.079 eV from the valence-band top by a hydrogen-like model.", "At a charge of −1, it has 3 Al at 2.00 Å and 1 Zn at 2.03 Å, where As had 1 Zn at 2.42 Å and 3 Al at 2.44 Å.", "In HSE06 some of the charge is in a band at a charge of 0, so that state is left out.", "These further numbers aren't settled. A state at a charge of 0 isn't counted, since some of the charge is in a band. If it is counted, then by HSE06's own states, at 0 and −1, (0/−1) lies 0.20 eV above the valence-band top. The energy of so spread a hole depends on the cell. At its one k-point, the perfect crystal's highest filled level lies 0.16 eV below the valence-band top, and the hole gains up to 0.12 eV by exchange with itself.", "A shallow level's depth isn't the hybrid's own, since the model takes its mass and permittivity from the study in r²SCAN. HSE06 often makes so wide a gap too narrow, by a few tenths of an eV or, in the widest, by over 2 eV, so levels may lie further from one edge or both than is given, and one just inside the true gap may be missed."]}, "run_times": {"this_property": ["Our DFT code, r²SCAN single point (4 atoms, 108 k-points): 3 s on 4 vCPUs (AMD EPYC 9R45).", "Our DFT code, HSE06 single point (4 atoms, 108 k-points): 9 s on 16 vCPUs (AMD EPYC).", "Our DFT code, r²SCAN single point with band energies (4 atoms, 196 k-points, bands at 4 k-points): 8 s on 4 vCPUs (AMD EPYC).", "Our DFT code, r²SCAN DFPT Γ-point phonons, permittivity and Born charges with their ground state (4 atoms, 196 k-points, further k-points of its own for the field's response): 57 s on 4 vCPUs (Intel Xeon 6975P-C).", "pydefect, finite-size charge corrections, 6 runs: 2 to 3 s each on 4 vCPUs (AMD EPYC), summing to 13 s.", "Its runs, timed or not, include those on the perfect crystal, and the semilocal search for the defect's structures."]}}